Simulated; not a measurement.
{"material": "amorphous Hf₇₀Al₃₀ oxide", "nominal_atomic_percent": {"Al": 10.53, "Hf": 24.56, "O": 64.91}, "how_its_cells_were_made": "The learned potential PET-MAD-S 1.6 cooled 6 melts of about 98 atoms (starting temperature 4000 to 4400 K) at 87 to 98 K/ps, with its pressure corrected to DFT's, to 45% of their starting temperature, and then to 300 K in a few ps. VASP, in r²SCAN+rVV10 without spin, then relaxed each glass's atoms and volume at 0 K. Springs kept the hot anions from pairing. So fast a quench leaves more disorder than a real glass has, and the composition may really crystallise or unmix.", "cell": "Number 2 of 6. One cell's values scatter about the glass's.", "atoms_in_the_cell": {"Al": 10, "Hf": 24, "O": 63}, "structure": {"method": "A learned potential's quench, last relaxed in r²SCAN+rVV10 by our DFT code.", "cubic_cell_side_angstrom": 10.461, "positions_angstrom": {"Al": [[10.0, 9.44, 2.12], [6.89, 0.71, 5.8], [0.88, 0.17, 5.74], [6.26, 3.58, 10.37], [6.12, 6.1, 4.77], [4.03, 8.19, 6.92], [1.81, 6.13, 8.26], [0.03, 4.32, 3.14], [7.43, 8.87, 3.85], [0.76, 8.55, 7.88]], "Hf": [[6.96, 3.49, 6.84], [5.38, 7.01, 1.49], [8.79, 0.4, 8.11], [4.52, 4.02, 3.22], [7.75, 7.96, 6.91], [1.48, 1.43, 8.4], [3.69, 1.82, 5.66], [6.98, 1.92, 3.15], [3.11, 9.08, 9.98], [4.32, 1.49, 0.66], [9.58, 2.13, 0.87], [5.97, 6.47, 9.09], [2.2, 7.02, 2.23], [7.88, 4.94, 1.81], [9.57, 4.95, 5.95], [5.42, 0.51, 8.41], [0.04, 7.6, 4.52], [9.14, 7.45, 9.95], [2.38, 4.96, 5.56], [2.25, 4.06, 0.78], [6.91, 9.89, 0.68], [1.77, 1.2, 2.61], [3.78, 3.77, 8.39], [4.64, 9.61, 3.67]], "O": [[8.11, 3.53, 0.26], [5.68, 7.38, 7.29], [8.82, 3.42, 2.77], [2.95, 3.37, 4.46], [1.5, 9.89, 8.91], [7.17, 9.95, 9.09], [6.88, 7.69, 4.99], [2.39, 0.56, 6.52], [2.33, 3.0, 7.16], [9.11, 8.94, 3.6], [9.4, 8.91, 8.21], [0.65, 0.68, 4.14], [7.95, 9.86, 6.32], [1.8, 6.55, 4.38], [0.84, 8.42, 2.79], [10.4, 0.97, 7.01], [5.2, 0.48, 6.28], [3.73, 5.51, 1.88], [6.29, 5.38, 0.45], [4.28, 3.55, 10.4], [0.38, 7.06, 8.92], [6.08, 1.81, 10.01], [1.12, 5.29, 1.99], [4.17, 8.54, 5.21], [7.25, 5.06, 5.63], [6.35, 5.83, 2.99], [8.08, 0.94, 1.63], [4.49, 5.41, 4.75], [6.01, 4.4, 8.61], [6.42, 8.63, 2.42], [2.34, 5.03, 9.51], [4.24, 9.38, 8.18], [3.28, 2.68, 2.04], [6.81, 7.78, 0.11], [0.19, 0.48, 1.56], [5.57, 0.67, 2.07], [6.64, 10.41, 4.18], [0.5, 4.0, 4.83], [9.54, 5.81, 3.79], [8.84, 3.79, 7.32], [0.63, 8.89, 6.04], [3.63, 1.47, 8.96], [7.15, 1.51, 7.52], [7.57, 2.21, 5.13], [6.13, 3.36, 1.95], [9.13, 6.11, 0.9], [9.76, 1.37, 9.5], [7.91, 6.69, 8.52], [2.8, 0.17, 1.05], [1.47, 2.6, 10.09], [1.95, 7.81, 0.48], [0.85, 5.48, 6.87], [4.4, 7.25, 10.11], [0.7, 2.93, 2.07], [9.25, 7.0, 6.08], [3.42, 5.45, 7.28], [2.45, 7.74, 7.71], [3.33, 0.57, 3.91], [3.93, 8.16, 2.43], [5.27, 2.44, 4.18], [4.97, 10.01, 10.4], [4.92, 2.96, 6.87], [8.97, 9.03, 0.75]]}}, "density": {"method": "The volume that VASP's r²SCAN+rVV10 gave after the learned potential's quench.", "known_error": "It was 4% from the measured density (root mean square) in 45 oxide glasses and dense films.", "g_per_cm3": 8.07}, "thermal_conductivity": {"method": "Calculated by the harmonic theory of Allen and Feldman, in r²SCAN+rVV10 without spin, by our plane-wave PAW DFT code. That relaxed the cell's atoms again at its volume, to 0.003 eV/Å, and found its force constants by perturbation theory, at 500 eV and Γ. They were interpolated to 4×4×4 wavevectors, with the long-ranged forces of the Born charges. A mode's diffusivity sums its couplings to the others by the heat flux, and we gave that sum's delta function a Gaussian's standard deviation of 1.3 meV, which is four spacings of the lower half of the modes. The modes have Bose–Einstein statistics, and the structure is frozen at every temperature. Anharmonicity, the long free paths of sound waves, any electrons' heat and a film's interfaces are left out.", "known_error": "It usually reads low, and it failed its check on films. For about 55 bulk oxide glasses at room temperature, it gave a median 0.8 of the measured value, and 0.65 to 1.1 for eight in ten. About a quarter of those were measured as diffusivities, which we multiplied by our own heat capacities. For 19 oxide and nitride films the median was 0.8 too, but that range was 0.5 to 1.6, and it predicted the changes between one laboratory's films no better than assuming none. In–Zn and In–Ga–Zn oxides read 0.45 to 0.75, and no oxide of Hf or Zr could be checked. Other temperatures are nearly unchecked, and the cold values can be much lower still, as Si₃N₄'s was at 100 K.", "at_300_k_w_per_m_k": 0.808, "along_x_y_and_z_at_300_k_w_per_m_k": [0.795, 0.781, 0.849], "by_temperature_w_per_m_k": {"100 K": 0.36, "150 K": 0.514, "200 K": 0.641, "250 K": 0.737, "300 K": 0.808, "400 K": 0.9, "500 K": 0.952, "600 K": 0.983}}, "dielectric_response": {"method": "Perturbation theory in r²SCAN+rVV10 by our DFT code, on a shifted 2×2×2 mesh, with the ions' part from the harmonic modes at Γ. One soft mode can dominate that part in a cell.", "known_error": "These weren't themselves checked against measurements. In 356 oxide cells both constants were a median 2% above those of a method in VASP, whose static constant erred by about 25% against measured oxides. That one was 1.6 to 1.8 times too high for five of nine films with much La or Zr, and only 0.4 to 0.6 of the four highest measured constants, those of Nb₂O₅, SrTa₂O₆, LaLuO₃ and a bismuth borate.", "electronic_dielectric_constant": 3.97, "static_dielectric_constant": 18.7, "mean_born_charges_e": {"Al": 3.07, "Hf": 4.8, "O": -2.32}}, "run_times": ["r²SCAN+rVV10 relaxation, perturbation theory with a field and Allen–Feldman sums in our DFT code (97 atoms): 705 s on 16 vCPUs (AMD EPYC)."]}